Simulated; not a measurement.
{"formula": "Tm2Fe2Si2C", "space_group": "C2/m", "property": "electric field gradients and quadrupole couplings", "method": {"name": "r²SCAN", "program": "our DFT code", "known_error": "In our tests on 74 crystals, none a known magnet or with a U, 83 quadrupole couplings lay typically 10% from the measured ones, but small ones can be far off, and in four salts with nearly degenerate d orbitals Fe's Mössbauer splittings were mostly 1.6 to 3 times too large."}, "notes": ["The gradients are for atoms at rest. Vzz is the tensor's principal value of largest size.", "The gradients are those of the magnetic state, whose order, uneven filling of the orbitals or slight distortion can give a site a gradient or an asymmetry that the structure's symmetry forbids. Where it makes a site's atoms differ, the largest is given.", "In our tests on five metals of lanthanides with 4f in the core, each relaxed in both codes, our DFT code's and VASP's gradients at atoms other than the lanthanide and Pt differed by up to a quarter, and small ones and their asymmetries by more.", "The remaining notes are on the crystal's structure and ground state.", "Tm is calculated as trivalent, with its 4f electrons held in the core, so their moment and levels are left out. Its PAW file is pslibrary's, regenerated with an added f projector that was set by agreement with VASP.", "r²SCAN can give a metal moments that are too large, or that the real one lacks, and can choose the wrong order."], "caution": "Some of these results are doubtful; see the notes after them.", "structure": {"cell": {"a": 10.448, "b": 3.883, "c": 6.676, "beta": 129.17}, "sites": [["Tm", "4i", 0.4416, 0, 0.1745], ["Fe", "4i", 0.2024, 0, 0.3048], ["Si", "4i", 0.1565, 0, 0.6047], ["C", "2a", 0, 0, 0]], "relaxed_in": "r²SCAN", "starting_structure": "a calculated one from the Materials Project"}, "values": {"sites": {"Tm": {"Vzz_1e21_V_per_m2": null}, "Fe": {"Vzz_1e21_V_per_m2": -2.75, "asymmetry": 0.64}, "Si": {"Vzz_1e21_V_per_m2": 3.6, "asymmetry": 0.77}, "C": {"Vzz_1e21_V_per_m2": -2.94, "asymmetry": 0.46, "Vzz_axis": "towards a neighbouring Fe"}}}, "ground_state": {"method": "r²SCAN", "program": "our DFT code", "energy_above_hull_meV_per_atom": 0, "magnetic_order_without_4f_moments": "antiferromagnetic"}, "notes_on_the_results": {"notes": ["In 10²¹ V/m², Vzz comes out as −2.26 (asymmetry 0.73) at Tm. That isn't given as a value, since the 4f electrons are frozen as a round shell, which leaves out their own gradient.", "By Löwdin's projections, C's p orbital along the axis of Vzz holds 1.19 electrons, and the two across it 1.09 each on average. These counts move charge from anions to cations, so they compare only between sites with like neighbours, and to about 0.03 electron. In our tests an imbalance of under 0.2 electron followed the gradient poorly.", "At Fe and Si, a coarser mesh of k-points may change the gradient by up to a quarter, or by 0.04 × 10²¹ V/m² where it is small.", "The remaining notes are on the crystal's structure and ground state.", "In its magnetic order, a distortion shifts atoms by up to 0.01 Å, which is averaged out in the structure that is given."]}, "run_times": {"this_property": ["Our DFT code, r²SCAN single point with electric field gradients, 2 runs (14 atoms, spin-polarised): 97 s (486 k-points) and 2.4 min (980 k-points) on 16 vCPUs (AMD EPYC).", "Our DFT code, r²SCAN single point (14 atoms, 576 k-points, spin-polarised): 98 s on 16 vCPUs (AMD EPYC).", "Together these used 90 vCPU-minutes."]}}